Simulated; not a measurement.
{"material": "amorphous SiO₂/largely crystalline HfO₂ with an oxide layer of 75% Ac and 25% Ce", "family": "dipole layers between amorphous silica and largely crystalline hafnia", "design": {"dopant": "Ac", "codopant": "Ce", "share": 25}, "added_cations_1e14_per_cm2": {"Ac": 5.44, "Ce": 1.81}, "method": "Learned potentials made this structure. NEP89 quenched the two films, and PET-MAD relaxed them, and then, with every mass set to 25 u, melted the middle of the stack at 5000 K, held it at 3200 K for 4.5 ps, cooled it to 1400 K in 9 ps and then to 100 K, and relaxed it. r²SCAN at 500 eV (PAW, Γ point, dipole correction) then relaxed it for up to 12 steps, towards 0.12 eV/Å. Atoms tagged 0 stayed where the potentials put them, and those tagged 2 moved as one body. The undoped stacks' and crystalline oxides' values were calculated beforehand in the DFT code, with the same PAW files. A threshold shift is the vacuum step of a blank, which is the same stack with a layer of HfO₂, less this stack's.", "check_against_measurements": "This method missed its check: for six elements, differences between mean shifts were 0.32 V off, where 0.25 was allowed and predicting no change gives 0.44. That supports a large change's direction, and not its size. The other quantities are unchecked. No measured shift was compared for Ac. No measured shift was compared for Ce.", "limits": "There is no silicon channel, gate metal or fixed charge, and the layer was put at the interface by hand. The potentials have no explicit long-range electrostatics. PET-MAD's energies favour large dipoles more than r²SCAN's do, so it probably exaggerates differences between layers. The slab's free faces can set its gap. The melt's height is fixed by an assumed volume for each oxide, which the added thickness mostly repeats.", "note": "This is one small glass. Its step scatters from glass to glass by 0.6 to 1.2 V, depending on the layer, so only the mean of many is a prediction. A state's shares are as the DFT code divides it among the atoms, and another division would give other shares.", "zero_of_the_shifts": "The blank only adds HfO₂ to HfO₂, which should shift nothing, yet its vacuum step lies 0.26 ± 0.05 V from that of the stack with no layer, for an unknown cause. So the zero of these shifts is unsure by about that much, and those from the blank were mostly more negative than the measured ones.", "threshold_shift_of_all_cells_V": {"mean": -0.518, "standard_error": 0.067, "cells": 126, "mean_from_the_stack_with_no_layer": -0.249}, "r2SCAN": {"vacuum_step_hafnia_less_silica_eV": -0.685, "slab_gap_eV": 0.422, "highest_filled_state_shares": {"O": 0.93, "Si": 0.0, "Hf": 0.03, "Ac": 0.02, "Ce": 0.01}, "lowest_empty_state_shares": {"O": 0.03, "Si": 0.0, "Hf": 0.0, "Ac": 0.0, "Ce": 0.97}, "threshold_shift_V": -0.934, "largest_force_left_eV_per_angstrom": 0.062, "dopants": {"Ac": {"effective_coordination_number": 6.42, "oxygen_bond_angstrom": 2.569, "share_of_its_oxygens_on_Si": 0.68, "share_of_its_oxygens_on_Hf": 0.52}, "Ce": {"effective_coordination_number": 5.46, "oxygen_bond_angstrom": 2.243, "share_of_its_oxygens_on_Si": 0.46, "share_of_its_oxygens_on_Hf": 0.54}}, "Si_O_Si_bridges": 36, "oxygens_on_one_Si": 24, "O_O_bonds": 0}, "structure_from_the_learned_potentials": {"cell_angstrom": [10.5, 10.5, 30.0], "elements": "O O O O O O Si Si O Si Si O Si Si O O O Si O O O O O Si O Si O O O O O O Si O O Si Si Si O Si O O O O Si O O O Si O O Si Si Si O Si O O O Si O Si O O O Si O O O Si O O O Hf O Hf O O Hf O O O O O Hf Hf O O O O O O Hf O Hf O O O O Hf O O O O O O Hf Hf Hf Hf O O Hf O O O Hf Hf O O O Hf O O O Hf Hf Hf O Hf O O O Hf Hf O O Hf O O O O O Hf O Ac Ac O O O Ac O Ac O Ac O Ce Ac O Ce O O O O O", "tags": "010010110101110000001111100001100101110110010101000011100010001111111111211221122212122212112112111122211112121122222122212122222121121112112111111111111111111111111", "positions_angstrom": [[6.141, 8.973, 7.438], [10.431, 4.232, 12.026], [9.391, 1.949, 9.198], [10.166, 5.298, 6.392], [1.022, 7.729, 9.938], [6.963, 2.756, 8.551], [8.34, 3.219, 9.36], [8.399, 9.255, 16.322], [1.742, 6.793, 5.62], [4.351, 8.681, 10.624], [8.683, 5.002, 6.998], [8.671, 0.471, 11.232], [7.832, 4.546, 14.915], [10.395, 1.813, 16.432], [5.403, 3.307, 6.593], [3.148, 7.397, 7.797], [1.824, 9.548, 8.121], [3.17, 6.574, 6.392], [3.683, 3.306, 8.571], [4.172, 9.455, 9.187], [0.853, 0.532, 16.665], [6.644, 5.13, 15.834], [0.581, 8.179, 12.504], [3.644, 3.342, 10.235], [4.81, 7.215, 10.188], [0.199, 6.823, 6.142], [8.494, 9.266, 6.714], [4.538, 7.1, 5.664], [6.724, 8.22, 5.143], [4.371, 1.972, 10.694], [1.963, 4.293, 13.655], [7.877, 6.436, 6.777], [0.592, 8.653, 8.708], [2.228, 3.516, 10.998], [10.077, 9.801, 9.192], [9.079, 0.422, 9.696], [1.609, 7.625, 11.448], [6.321, 1.992, 14.379], [7.638, 0.006, 8.952], [6.941, 6.202, 12.514], [1.461, 8.6, 15.602], [3.407, 5.007, 6.644], [8.854, 4.558, 8.572], [1.964, 6.057, 11.737], [5.357, 8.448, 6.081], [7.543, 4.878, 13.306], [4.016, 9.436, 6.423], [4.524, 4.6, 10.786], [8.147, 7.855, 5.932], [7.968, 3.675, 6.313], [6.979, 1.038, 6.605], [7.304, 10.127, 7.426], [2.005, 10.065, 15.981], [5.419, 5.749, 10.075], [5.058, 2.92, 14.674], [4.506, 4.257, 7.559], [0.11, 7.644, 7.544], [5.345, 5.358, 8.473], [7.67, 2.878, 14.82], [3.329, 9.028, 7.872], [9.567, 7.525, 5.164], [6.842, 2.643, 6.941], [5.447, 6.501, 13.129], [1.429, 0.056, 19.243], [3.018, 9.626, 17.242], [7.817, 0.947, 17.844], [2.997, 8.508, 11.491], [7.516, 7.997, 15.742], [7.825, 3.14, 10.863], [1.489, 4.53, 12.085], [9.146, 9.756, 15.002], [3.025, 8.07, 20.928], [10.305, 3.568, 24.855], [2.758, 7.381, 16.924], [6.658, 2.019, 18.138], [10.303, 10.258, 23.33], [5.053, 9.14, 23.043], [6.901, 5.201, 21.235], [3.386, 4.457, 19.063], [5.053, 6.418, 22.843], [5.054, 3.888, 23.033], [6.801, 3.568, 24.853], [3.229, 5.389, 20.921], [8.553, 9.143, 23.037], [5.232, 1.19, 20.67], [6.803, 5.006, 23.324], [10.306, 6.374, 24.795], [10.301, 1.124, 24.807], [4.667, 2.904, 19.524], [1.552, 9.138, 23.038], [10.314, 5.259, 21.056], [1.432, 5.372, 19.009], [1.552, 7.666, 24.427], [3.304, 0.329, 21.15], [1.08, 4.158, 15.581], [8.554, 3.893, 23.041], [10.357, 2.535, 21.047], [4.768, 0.125, 19.046], [6.799, 2.541, 21.032], [10.318, 9.303, 19.188], [5.061, 1.167, 22.846], [8.553, 6.42, 22.841], [3.3, 8.814, 24.857], [6.841, 0.058, 21.207], [4.287, 7.825, 18.644], [8.882, 1.434, 16.753], [6.786, 3.833, 19.524], [1.553, 2.419, 24.432], [8.459, 6.447, 20.637], [5.052, 7.667, 24.43], [4.389, 7.558, 15.696], [2.734, 3.383, 16.282], [10.305, 5.004, 23.324], [3.304, 6.371, 24.799], [1.558, 6.415, 22.841], [10.301, 8.815, 24.854], [3.303, 10.252, 23.329], [3.186, 9.43, 19.341], [6.802, 6.374, 24.798], [6.804, 8.816, 24.856], [8.554, 1.173, 22.846], [1.441, 1.315, 20.796], [1.555, 3.886, 23.037], [1.919, 2.908, 19.608], [3.304, 3.565, 24.854], [3.304, 5.004, 23.324], [8.552, 7.67, 24.426], [5.055, 2.42, 24.428], [3.306, 1.123, 24.798], [8.557, 1.44, 20.816], [1.549, 1.166, 22.849], [10.093, 7.776, 20.459], [8.738, 0.332, 19.089], [6.803, 10.258, 23.331], [0.038, 3.845, 19.447], [6.997, 7.68, 20.041], [1.584, 6.078, 15.804], [8.554, 2.42, 24.432], [0.102, 2.378, 14.93], [10.255, 10.478, 21.149], [6.808, 1.126, 24.806], [9.371, 4.967, 15.204], [6.71, 1.565, 12.861], [1.464, 6.709, 20.551], [7.799, 7.502, 12.924], [9.24, 2.391, 12.758], [4.307, 1.486, 16.758], [8.214, 5.426, 18.95], [5.366, 5.312, 19.185], [7.241, 10.064, 17.186], [6.324, 6.909, 17.511], [6.02, 0.613, 15.143], [4.185, 5.105, 14.738], [0.218, 3.169, 17.35], [10.0, 7.522, 14.366], [6.819, 5.837, 10.904], [6.242, 1.09, 10.823], [5.816, 8.818, 14.032], [8.681, 2.974, 19.375], [5.048, 7.005, 20.699], [2.998, 0.374, 15.046], [3.691, 5.578, 17.36], [5.411, 9.529, 11.513], [1.53, 8.015, 18.774], [9.423, 8.703, 17.489]]}, "structure_after_r2SCAN": {"cell_angstrom": [10.5, 10.5, 30.0], "elements": "O O O O O O Si Si O Si Si O Si Si O O O Si O O O O O Si O Si O O O O O O Si O O Si Si Si O Si O O O O Si O O O Si O O Si Si Si O Si O O O Si O Si O O O Si O O O Si O O O Hf O Hf O O Hf O O O O O Hf Hf O O O O O O Hf O Hf O O O O Hf O O O O O O Hf Hf Hf Hf O O Hf O O O Hf Hf O O O Hf O O O Hf Hf Hf O Hf O O O Hf Hf O O Hf O O O O O Hf O Ac Ac O O O Ac O Ac O Ac O Ce Ac O Ce O O O O O", "tags": "010010110101110000001111100001100101110110010101000011100010001111111111211221122212122212112112111122211112121122222122212122222121121112112111111111111111111111111", "positions_angstrom": [[6.141, 8.973, 7.438], [10.422, 4.193, 11.939], [9.391, 1.949, 9.198], [10.166, 5.298, 6.392], [1.061, 7.711, 9.912], [6.963, 2.756, 8.551], [8.342, 3.223, 9.366], [8.21, 9.285, 16.201], [1.742, 6.793, 5.62], [4.362, 8.68, 10.609], [8.683, 5.002, 6.998], [8.617, 0.466, 11.222], [7.761, 4.674, 14.859], [10.089, 1.922, 16.414], [5.403, 3.307, 6.593], [3.148, 7.397, 7.797], [1.824, 9.548, 8.121], [3.17, 6.574, 6.392], [3.683, 3.306, 8.571], [4.172, 9.455, 9.187], [0.427, 0.57, 16.714], [6.548, 5.233, 15.745], [0.59, 8.219, 12.452], [3.656, 3.346, 10.236], [4.816, 7.214, 10.168], [0.199, 6.823, 6.142], [8.494, 9.266, 6.714], [4.538, 7.1, 5.664], [6.724, 8.22, 5.143], [4.365, 1.946, 10.651], [1.859, 4.27, 13.705], [7.877, 6.436, 6.777], [0.592, 8.653, 8.708], [2.268, 3.528, 11.034], [10.077, 9.801, 9.192], [9.077, 0.417, 9.698], [1.625, 7.618, 11.442], [6.146, 2.154, 14.313], [7.638, 0.006, 8.952], [6.966, 6.358, 12.421], [1.244, 8.788, 15.492], [3.407, 5.007, 6.644], [8.854, 4.558, 8.572], [1.974, 6.046, 11.778], [5.357, 8.448, 6.081], [7.638, 5.113, 13.264], [4.016, 9.436, 6.423], [4.586, 4.574, 10.775], [8.147, 7.855, 5.932], [7.968, 3.675, 6.313], [6.979, 1.038, 6.605], [7.304, 10.127, 7.426], [1.662, 10.274, 15.946], [5.444, 5.754, 10.066], [4.887, 3.097, 14.544], [4.506, 4.257, 7.559], [0.11, 7.644, 7.544], [5.345, 5.358, 8.473], [7.533, 3.021, 14.651], [3.329, 9.028, 7.872], [9.567, 7.525, 5.164], [6.842, 2.643, 6.941], [5.466, 6.634, 13.009], [1.154, 0.168, 19.157], [2.732, 9.823, 17.157], [7.536, 0.977, 17.697], [3.021, 8.495, 11.485], [7.417, 7.98, 15.606], [7.77, 3.117, 10.85], [1.466, 4.513, 12.112], [8.86, 9.885, 14.875], [2.736, 8.164, 20.82], [9.984, 3.696, 24.713], [2.617, 7.609, 16.729], [6.386, 2.025, 18.077], [9.982, 10.386, 23.188], [4.732, 9.268, 22.9], [6.572, 5.309, 21.087], [3.054, 4.499, 18.64], [4.731, 6.546, 22.701], [4.733, 4.017, 22.891], [6.48, 3.697, 24.71], [2.892, 5.496, 20.73], [8.232, 9.272, 22.895], [4.92, 1.322, 20.522], [6.482, 5.135, 23.181], [9.984, 6.502, 24.653], [9.98, 1.253, 24.664], [4.346, 2.982, 19.293], [1.231, 9.267, 22.896], [10.025, 5.386, 20.922], [1.138, 5.472, 18.796], [1.231, 7.794, 24.284], [3.003, 0.449, 21.028], [0.91, 4.286, 15.643], [8.233, 4.021, 22.899], [10.026, 2.64, 20.942], [4.495, 0.192, 18.946], [6.472, 2.671, 20.896], [10.059, 9.408, 19.065], [4.74, 1.296, 22.704], [8.232, 6.549, 22.698], [2.979, 8.942, 24.715], [6.533, 0.194, 21.062], [3.976, 7.941, 18.517], [8.538, 1.597, 16.61], [6.481, 3.941, 19.379], [1.232, 2.548, 24.289], [8.127, 6.592, 20.503], [4.731, 7.796, 24.287], [4.219, 7.835, 15.5], [2.513, 3.606, 16.735], [9.984, 5.133, 23.181], [2.982, 6.5, 24.657], [1.236, 6.544, 22.699], [9.98, 8.944, 24.712], [2.982, 10.381, 23.186], [2.889, 9.537, 19.265], [6.481, 6.503, 24.656], [6.482, 8.945, 24.713], [8.233, 1.301, 22.704], [1.132, 1.444, 20.671], [1.234, 4.014, 22.895], [1.608, 3.042, 19.547], [2.983, 3.694, 24.712], [2.983, 5.132, 23.182], [8.231, 7.799, 24.283], [4.734, 2.549, 24.286], [2.984, 1.252, 24.656], [8.237, 1.552, 20.668], [1.228, 1.294, 22.706], [9.78, 7.876, 20.31], [8.488, 0.434, 18.938], [6.482, 10.387, 23.188], [-0.259, 3.962, 19.372], [6.643, 7.787, 19.959], [1.426, 6.205, 15.651], [8.232, 2.548, 24.29], [-0.015, 2.476, 14.945], [9.94, 10.595, 21.024], [6.486, 1.254, 24.664], [9.314, 5.003, 15.233], [6.548, 1.591, 12.814], [1.18, 6.794, 20.37], [7.791, 7.699, 12.716], [9.229, 2.377, 12.802], [4.104, 1.547, 16.73], [7.881, 5.569, 18.826], [5.026, 5.371, 18.996], [7.012, 10.062, 17.054], [6.106, 7.046, 17.413], [5.861, 0.801, 15.118], [4.079, 5.349, 14.585], [-0.085, 3.26, 17.324], [9.887, 7.578, 14.282], [6.865, 5.871, 10.836], [6.257, 1.145, 10.794], [5.873, 9.005, 13.914], [8.373, 3.118, 19.271], [4.668, 6.98, 20.516], [2.524, 0.747, 15.054], [3.591, 5.846, 17.085], [5.432, 9.598, 11.42], [1.261, 8.139, 18.665], [9.212, 8.747, 17.368]]}, "run_times": ["melt and quench of 2 cells with the learned potential PET-MAD, 64 runs (165 atoms): 2,107 to 7,137 s each on 4 vCPUs (AMD EPYC, Intel Xeon).", "r²SCAN relaxation, 128 runs (165 atoms): 450 to 18,720 s each on 16 vCPUs (AMD EPYC, Intel Xeon).", "HSE06 single point, 4 runs (165 atoms): 809 to 3,202 s each on 16 vCPUs (AMD EPYC, Intel Xeon)."]}